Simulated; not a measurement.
{"material": "amorphous Zn₀.₈Ta₀.₂O₁.₃ on Si", "family": "amorphous insulators on silicon, germanium and other cubic channels", "design": {"channel": "Si", "host": "Zn", "guest": "Ta", "share": 0.2, "nitrogen": 0}, "what": "one periodic stack of amorphous Zn₀.₈Ta₀.₂O₁.₃ and Si(001), with two interfaces", "formula": "Ta12Zn48O94Si88", "method": "A stack is periodic, with two abrupt interfaces on Si(001), and has no native oxide, interlayer, hydrogen or fixed charge. The insulator has just enough extra anions to take the electrons of the faces' cut bonds. The insulator was melted and quenched between the faces by the learned potential PET-MAD, with every mass set to 25 u, under restraints that keep the channel whole, its back bonds free of anions, the anions apart and the film unpolarised. Then r²SCAN relaxed it for up to about eight steps at one k-point, with the channel's inner planes held, and lined up the two sides by the potentials at their atoms. The insulator's edges are medians over 6 cells of the glass alone, which PET-MAD quenched and r²SCAN relaxed. They are from PBE0 with 1/ε∞ of exact exchange, in one snapshot of PET-MAD's zero-point and 300 K vibrations. The channel's edges are HSE06's at r²SCAN's lattice, with the valence edge raised as spin–orbit coupling raises r²SCAN's. The code is our DFT code, but for the channel's lattice and spin–orbit shift and the glass's ε∞, which are VASP's.", "check_against_measurements": {"summary": "This method failed its check, against internal photoemission from one group on 12 channels and photoemission from seven groups on silicon. Between channels, a change in the insulator's conduction edge over the channel's valence edge was 0.68 eV off (root mean square), where 0.5 was allowed and predicting no change gives 0.70. A change of insulator was 0.69 eV off for electrons, against 0.64, and 0.87 for holes, against 0.92. Without silica, both were about twice as far off as predicting no change. Against internal photoemission, the conduction edges of insulators other than silica lay 0.5 eV too low on silicon, on average, and 0.5 eV too high on germanium. Barriers for holes were 0.7 eV too high on average, and Al₂O₃'s and HfO₂'s on silicon 0.9 to 2.3 eV too high. Nine of the alloy channels weren't compared, SiGe among them. The channel's gap, which the barrier for electrons subtracts, is unchecked, as are the density, the permittivity and the bonds.", "properties": {}}, "caveats": ["The potential feels no long-range field, and it sets where the ions near the interface end up, and so the interface's dipole. Melting eight pairs again in r²SCAN moved their mean barriers by up to 0.7 eV, and the standard errors leave that out.", "A stack has a gap if r²SCAN gives it over 0.3 eV at its one k-point. The others are averaged in, and the mean is unsound if they are the majority.", "By our own rule, a cell is partly crystallised if its cations' strongest Bragg peak is over half a perfect crystal's. Glassy ones have 0.15 to 0.4 of it, and some lie between.", "The hybrid's gaps of these glasses can miss those of real films by about 2 eV either way. Silica's is 9.9 eV against a measured 8.9 (Afanas'ev and Stesmans, 2000)."], "this_stack": {"electron_barrier_ev": 0.451, "hole_barrier_ev": 2.698, "r2scan_gap_at_one_k_point_ev": 1.131}, "mean_of_all_stacks": {"electron_barrier_ev": 0.044, "hole_barrier_ev": 3.104, "percent_with_a_gap": 80.0}, "partly_crystallised": false, "strongest_bragg_peak_of_the_cations": 0.191, "mean_atom_of_the_channel_faces": {"bonds_to_insulator_anions": 2.0, "bonds_to_insulator_cations": 0.0, "bonds_along_the_face": 0.0, "share_with_under_four_bonds": 0.0}, "largest_force_left_ev_angstrom": 0.359, "quench_ps": 15.6, "structure_from_learned_potential": {"lattice_angstrom": [[10.88, 0.0, 0.0], [0.0, 10.88, 0.0], [0.0, 0.0, 31.977]], "sites_fractional": [["Si", 0.0165, 0.0326, 0.4235], ["Si", 0.2309, 0.2305, 0.4237], ["Si", 0.9883, 0.4778, 0.4232], ["Si", 0.2639, 0.8041, 0.428], ["Si", 0.4998, 0.9839, 0.4226], ["Si", 0.7671, 0.2837, 0.4251], ["Si", 0.5347, 0.5268, 0.4294], ["Si", 0.7659, 0.7147, 0.432], ["Si", 0.1297, 0.3728, 0.3812], ["Si", 0.3825, 0.1275, 0.3836], ["Si", 0.1249, 0.8905, 0.3805], ["Si", 0.3725, 0.6332, 0.3916], ["Si", 0.6246, 0.3843, 0.3821], ["Si", 0.8719, 0.1355, 0.3831], ["Si", 0.6476, 0.8673, 0.3874], ["Si", 0.8868, 0.6229, 0.3807], ["Si", 0.0001, 0.2524, 0.3393], ["Si", 0.2563, 0.0067, 0.339], ["Si", 0.0056, 0.7547, 0.3401], ["Si", 0.2565, 0.5063, 0.3431], ["Si", 0.5027, 0.2541, 0.3407], ["Si", 0.7532, 0.0009, 0.3417], ["Si", 0.5037, 0.7511, 0.3442], ["Si", 0.7532, 0.5038, 0.3393], ["Si", 0.125, 0.125, 0.2977], ["Si", 0.375, 0.375, 0.2977], ["Si", 0.125, 0.625, 0.2977], ["Si", 0.375, 0.875, 0.2977], ["Si", 0.625, 0.125, 0.2977], ["Si", 0.875, 0.375, 0.2977], ["Si", 0.625, 0.625, 0.2977], ["Si", 0.875, 0.875, 0.2977], ["Si", 0.0, 0.0, 0.2552], ["Si", 0.25, 0.25, 0.2552], ["Si", 0.0, 0.5, 0.2552], ["Si", 0.25, 0.75, 0.2552], ["Si", 0.5, 0.0, 0.2552], ["Si", 0.75, 0.25, 0.2552], ["Si", 0.5, 0.5, 0.2552], ["Si", 0.75, 0.75, 0.2552], ["Si", 0.125, 0.375, 0.2126], ["Si", 0.375, 0.125, 0.2126], ["Si", 0.125, 0.875, 0.2126], ["Si", 0.375, 0.625, 0.2126], ["Si", 0.625, 0.375, 0.2126], ["Si", 0.875, 0.125, 0.2126], ["Si", 0.625, 0.875, 0.2126], ["Si", 0.875, 0.625, 0.2126], ["Si", 0.0, 0.25, 0.1701], ["Si", 0.25, 0.0, 0.1701], ["Si", 0.0, 0.75, 0.1701], ["Si", 0.25, 0.5, 0.1701], ["Si", 0.5, 0.25, 0.1701], ["Si", 0.75, 0.0, 0.1701], ["Si", 0.5, 0.75, 0.1701], ["Si", 0.75, 0.5, 0.1701], ["Si", 0.125, 0.125, 0.1276], ["Si", 0.375, 0.375, 0.1276], ["Si", 0.125, 0.625, 0.1276], ["Si", 0.375, 0.875, 0.1276], ["Si", 0.625, 0.125, 0.1276], ["Si", 0.875, 0.375, 0.1276], ["Si", 0.625, 0.625, 0.1276], ["Si", 0.875, 0.875, 0.1276], ["Si", 0.0034, 0.0002, 0.0835], ["Si", 0.2501, 0.2493, 0.0831], ["Si", 0.9972, 0.5022, 0.0848], ["Si", 0.2511, 0.7491, 0.0847], ["Si", 0.4994, 0.0017, 0.0854], ["Si", 0.7531, 0.2492, 0.0858], ["Si", 0.4986, 0.5003, 0.0847], ["Si", 0.7511, 0.7502, 0.0843], ["Si", 0.1208, 0.3761, 0.0423], ["Si", 0.3805, 0.1266, 0.0402], ["Si", 0.1329, 0.8779, 0.0408], ["Si", 0.3723, 0.6204, 0.0414], ["Si", 0.6278, 0.3756, 0.0444], ["Si", 0.8822, 0.1312, 0.0419], ["Si", 0.6251, 0.8768, 0.0434], ["Si", 0.8767, 0.6301, 0.0402], ["Si", 0.9809, 0.2773, 0.9965], ["Si", 0.2831, 0.9769, 0.9975], ["Si", 0.029, 0.7331, 0.9993], ["Si", 0.2247, 0.5146, 0.9989], ["Si", 0.5319, 0.2338, 0.0003], ["Si", 0.7353, 0.0233, 0.0039], ["Si", 0.4843, 0.7643, 0.0022], ["Si", 0.7644, 0.4826, 0.0016], ["Zn", 0.6261, 0.1374, 0.5029], ["Zn", 0.6353, 0.1695, 0.5906], ["O", 0.2209, 0.0295, 0.773], ["O", 0.8006, 0.3892, 0.7911], ["O", 0.7429, 0.3087, 0.6074], ["O", 0.5233, 0.0763, 0.9043], ["Zn", 0.3737, 0.1431, 0.9269], ["O", 0.9946, 0.0163, 0.8014], ["O", 0.0034, 0.9983, 0.903], ["Ta", 0.3911, 0.71, 0.7635], ["O", 0.2707, 0.2943, 0.4675], ["O", 0.1008, 0.683, 0.683], ["O", 0.3333, 0.594, 0.5466], ["O", 0.7072, 0.5129, 0.9558], ["O", 0.2505, 0.0344, 0.9514], ["O", 0.0689, 0.715, 0.5269], ["Zn", 0.6065, 0.9978, 0.7904], ["Zn", 0.7386, 0.9104, 0.6429], ["O", 0.8243, 0.4617, 0.5241], ["O", 0.9778, 0.3174, 0.655], ["Zn", 0.1613, 0.2486, 0.5155], ["Zn", 0.5454, 0.4589, 0.6147], ["O", 0.9539, 0.7699, 0.8666], ["Zn", 0.0977, 0.8935, 0.7608], ["O", 0.8007, 0.9716, 0.9621], ["O", 0.5555, 0.764, 0.8756], ["O", 0.8662, 0.5499, 0.6358], ["O", 0.3081, 0.8591, 0.8674], ["Zn", 0.691, 0.2885, 0.7539], ["Zn", 0.4005, 0.3559, 0.503], ["Zn", 0.8321, 0.4327, 0.9176], ["O", 0.595, 0.7408, 0.5123], ["O", 0.5275, 0.2583, 0.5357], ["Ta", 0.3689, 0.1937, 0.5794], ["Zn", 0.2349, 0.4886, 0.5785], ["O", 0.0461, 0.245, 0.8546], ["Zn", 0.7575, 0.5189, 0.681], ["Zn", 0.2485, 0.9648, 0.5086], ["O", 0.1269, 0.6243, 0.9881], ["O", 0.3936, 0.8043, 0.6414], ["O", 0.6145, 0.5185, 0.5645], ["O", 0.999, 0.5359, 0.8139], ["O", 0.1793, 0.9462, 0.6753], ["O", 0.9072, 0.853, 0.6414], ["O", 0.2371, 0.8003, 0.7856], ["O", 0.4624, 0.8593, 0.7836], ["Ta", 0.0399, 0.2824, 0.7115], ["O", 0.7687, 0.9573, 0.8758], ["O", 0.4603, 0.0579, 0.8198], ["O", 0.8523, 0.7221, 0.4732], ["Zn", 0.6996, 0.7666, 0.7427], ["O", 0.8793, 0.3794, 0.4332], ["Zn", 0.2355, 0.7375, 0.547], ["O", 0.8617, 0.6783, 0.5614], ["Zn", 0.9057, 0.5257, 0.7604], ["Zn", 0.6297, 0.2103, 0.9028], ["Zn", 0.873, 0.9077, 0.8281], ["O", 0.5098, 0.4748, 0.4777], ["Zn", 0.982, 0.7901, 0.5885], ["O", 0.9239, 0.11, 0.6161], ["Zn", 0.4938, 0.6077, 0.5284], ["Zn", 0.3058, 0.3394, 0.6562], ["O", 0.5455, 0.6997, 0.9627], ["O", 0.1953, 0.8363, 0.4725], ["O", 0.6947, 0.11, 0.7519], ["Zn", 0.1966, 0.5344, 0.7002], ["Zn", 0.554, 0.7382, 0.6606], ["O", 0.5401, 0.0202, 0.4708], ["O", 0.2856, 0.3377, 0.551], ["Ta", 0.3231, 0.9432, 0.8153], ["O", 0.4686, 0.553, 0.8965], ["Zn", 0.9527, 0.3533, 0.8196], ["Zn", 0.5881, 0.9306, 0.8839], ["O", 0.1975, 0.4744, 0.6377], ["O", 0.7448, 0.09, 0.5467], ["O", 0.5325, 0.3718, 0.7604], ["Zn", 0.9409, 0.1658, 0.8997], ["Zn", 0.8568, 0.0204, 0.7511], ["Ta", 0.9158, 0.0893, 0.5581], ["O", 0.2677, 0.164, 0.6248], ["Zn", 0.4661, 0.8892, 0.5917], ["O", 0.5413, 0.3241, 0.8519], ["O", 0.1308, 0.1248, 0.4393], ["O", 0.4475, 0.3196, 0.6179], ["Zn", 0.1447, 0.3472, 0.9155], ["Zn", 0.5895, 0.0471, 0.703], ["Zn", 0.6613, 0.3959, 0.5143], ["Zn", 0.991, 0.8353, 0.4911], ["O", 0.9618, 0.8904, 0.7248], ["O", 0.6277, 0.8183, 0.6062], ["Ta", 0.9624, 0.5705, 0.5223], ["Zn", 0.4029, 0.4109, 0.9205], ["O", 0.195, 0.2274, 0.7028], ["Zn", 0.1765, 0.9619, 0.9004], ["Zn", 0.7002, 0.738, 0.5586], ["Zn", 0.5055, 0.4949, 0.7154], ["Ta", 0.1299, 0.1534, 0.8084], ["O", 0.1608, 0.772, 0.605], ["O", 0.9844, 0.9366, 0.5496], ["O", 0.3859, 0.5929, 0.8075], ["O", 0.315, 0.6964, 0.7103], ["O", 0.0528, 0.4886, 0.563], ["Zn", 0.2956, 0.082, 0.6796], ["Zn", 0.4771, 0.4453, 0.8131], ["Zn", 0.394, 0.2167, 0.8435], ["O", 0.0018, 0.2088, 0.5308], ["Zn", 0.7052, 0.3892, 0.8423], ["O", 0.1945, 0.6303, 0.8716], ["Zn", 0.7857, 0.5003, 0.5854], ["O", 0.2729, 0.1108, 0.5354], ["Zn", 0.9313, 0.7364, 0.6892], ["O", 0.4353, 0.1265, 0.7105], ["O", 0.3959, 0.8782, 0.4372], ["Zn", 0.023, 0.4807, 0.6281], ["O", 0.7015, 0.0927, 0.6532], ["O", 0.7264, 0.5346, 0.8756], ["O", 0.2244, 0.0658, 0.8515], ["O", 0.3643, 0.8654, 0.5421], ["O", 0.2567, 0.4448, 0.9557], ["O", 0.0353, 0.5242, 0.4688], ["O", 0.6505, 0.619, 0.4372], ["O", 0.2714, 0.2566, 0.7966], ["O", 0.9922, 0.7943, 0.9552], ["Zn", 0.3782, 0.269, 0.7438], ["Ta", 0.2259, 0.7868, 0.6588], ["Zn", 0.9947, 0.9878, 0.6704], ["O", 0.5844, 0.5571, 0.6638], ["O", 0.637, 0.1295, 0.9893], ["O", 0.791, 0.2711, 0.8925], ["O", 0.7472, 0.8862, 0.7851], ["O", 0.3829, 0.8677, 0.9875], ["Ta", 0.8171, 0.2303, 0.6539], ["O", 0.0001, 0.4831, 0.9035], ["O", 0.0193, 0.2463, 0.7707], ["O", 0.948, 0.9799, 0.4635], ["Ta", 0.0325, 0.6124, 0.8653], ["O", 0.926, 0.1375, 0.7014], ["O", 0.0415, 0.4526, 0.7247], ["Ta", 0.6238, 0.6387, 0.9108], ["O", 0.8194, 0.6369, 0.7243], ["O", 0.3408, 0.4266, 0.7095], ["Zn", 0.4924, 0.8698, 0.5002], ["O", 0.764, 0.7434, 0.9233], ["O", 0.49, 0.0675, 0.5894], ["O", 0.3031, 0.2786, 0.8942], ["O", 0.0312, 0.2427, 0.9498], ["Ta", 0.8731, 0.8771, 0.918], ["O", 0.5474, 0.6587, 0.7435], ["O", 0.871, 0.3803, 0.9864], ["O", 0.7545, 0.3373, 0.6966], ["O", 0.7044, 0.2621, 0.4703], ["O", 0.6389, 0.8684, 0.6946], ["Zn", 0.3685, 0.6821, 0.868], ["O", 0.4922, 0.2815, 0.9538]]}, "structure_after_r2scan": {"lattice_angstrom": [[10.88, 0.0, 0.0], [0.0, 10.88, 0.0], [0.0, 0.0, 31.977]], "sites_fractional": [["Si", 0.0132, 0.0339, 0.4282], ["Si", 0.2281, 0.2352, 0.4218], ["Si", 0.9804, 0.4785, 0.4226], ["Si", 0.2506, 0.7904, 0.4264], ["Si", 0.4814, 0.9757, 0.4213], ["Si", 0.7623, 0.2829, 0.4233], ["Si", 0.528, 0.5254, 0.4307], ["Si", 0.7447, 0.7273, 0.4295], ["Si", 0.1238, 0.3759, 0.3808], ["Si", 0.3758, 0.1266, 0.3829], ["Si", 0.1155, 0.8899, 0.382], ["Si", 0.3667, 0.6273, 0.3913], ["Si", 0.6193, 0.386, 0.3824], ["Si", 0.8672, 0.1297, 0.385], ["Si", 0.6328, 0.869, 0.3852], ["Si", 0.8778, 0.6274, 0.3826], ["Si", 0.9963, 0.2485, 0.34], ["Si", 0.2505, 0.0032, 0.3393], ["Si", 0.0011, 0.7527, 0.3402], ["Si", 0.2536, 0.5037, 0.342], ["Si", 0.5009, 0.2524, 0.3406], ["Si", 0.75, 0.9989, 0.3415], ["Si", 0.4975, 0.7465, 0.3432], ["Si", 0.7509, 0.5032, 0.3396], ["Si", 0.125, 0.125, 0.2977], ["Si", 0.375, 0.375, 0.2977], ["Si", 0.125, 0.625, 0.2977], ["Si", 0.375, 0.875, 0.2977], ["Si", 0.625, 0.125, 0.2977], ["Si", 0.875, 0.375, 0.2977], ["Si", 0.625, 0.625, 0.2977], ["Si", 0.875, 0.875, 0.2977], ["Si", 0.0, 0.0, 0.2552], ["Si", 0.25, 0.25, 0.2552], ["Si", 0.0, 0.5, 0.2552], ["Si", 0.25, 0.75, 0.2552], ["Si", 0.5, 0.0, 0.2552], ["Si", 0.75, 0.25, 0.2552], ["Si", 0.5, 0.5, 0.2552], ["Si", 0.75, 0.75, 0.2552], ["Si", 0.125, 0.375, 0.2126], ["Si", 0.375, 0.125, 0.2126], ["Si", 0.125, 0.875, 0.2126], ["Si", 0.375, 0.625, 0.2126], ["Si", 0.625, 0.375, 0.2126], ["Si", 0.875, 0.125, 0.2126], ["Si", 0.625, 0.875, 0.2126], ["Si", 0.875, 0.625, 0.2126], ["Si", 0.0, 0.25, 0.1701], ["Si", 0.25, 0.0, 0.1701], ["Si", 0.0, 0.75, 0.1701], ["Si", 0.25, 0.5, 0.1701], ["Si", 0.5, 0.25, 0.1701], ["Si", 0.75, 0.0, 0.1701], ["Si", 0.5, 0.75, 0.1701], ["Si", 0.75, 0.5, 0.1701], ["Si", 0.125, 0.125, 0.1276], ["Si", 0.375, 0.375, 0.1276], ["Si", 0.125, 0.625, 0.1276], ["Si", 0.375, 0.875, 0.1276], ["Si", 0.625, 0.125, 0.1276], ["Si", 0.875, 0.375, 0.1276], ["Si", 0.625, 0.625, 0.1276], ["Si", 0.875, 0.875, 0.1276], ["Si", 0.0049, 0.9971, 0.0838], ["Si", 0.2515, 0.2468, 0.083], ["Si", 0.9985, 0.4992, 0.0847], ["Si", 0.2534, 0.7456, 0.0846], ["Si", 0.5013, 0.9982, 0.085], ["Si", 0.7542, 0.2461, 0.0859], ["Si", 0.4996, 0.4981, 0.0849], ["Si", 0.7524, 0.7482, 0.084], ["Si", 0.1204, 0.3708, 0.0418], ["Si", 0.3784, 0.1193, 0.0396], ["Si", 0.1313, 0.8713, 0.041], ["Si", 0.3733, 0.615, 0.0408], ["Si", 0.6257, 0.3697, 0.0446], ["Si", 0.8809, 0.1239, 0.0418], ["Si", 0.6237, 0.8705, 0.0423], ["Si", 0.8756, 0.6238, 0.0398], ["Si", 0.9783, 0.2693, 0.9973], ["Si", 0.2809, 0.9659, 0.9976], ["Si", 0.0299, 0.7243, 0.9996], ["Si", 0.2253, 0.5082, 0.9986], ["Si", 0.5312, 0.2255, 0.0007], ["Si", 0.7351, 0.0159, 0.0035], ["Si", 0.4842, 0.7567, 0.0007], ["Si", 0.7624, 0.4743, 0.0019], ["Zn", 0.6194, 0.1267, 0.4944], ["Zn", 0.6382, 0.1281, 0.5757], ["O", 0.2123, 0.9913, 0.7713], ["O", 0.7856, 0.3485, 0.7911], ["O", 0.699, 0.2663, 0.6093], ["O", 0.516, 0.0568, 0.9048], ["Zn", 0.3689, 0.1289, 0.9282], ["O", 0.9865, 0.9782, 0.7986], ["O", 0.9991, 0.9784, 0.9011], ["Ta", 0.3841, 0.6738, 0.7618], ["O", 0.2692, 0.2987, 0.4655], ["O", 0.0942, 0.6484, 0.6836], ["O", 0.3227, 0.5402, 0.54], ["O", 0.7005, 0.5007, 0.9564], ["O", 0.2441, 0.0194, 0.9509], ["O", 0.049, 0.6989, 0.5283], ["Zn", 0.5983, 0.9562, 0.7895], ["Zn", 0.7322, 0.8657, 0.6402], ["O", 0.8069, 0.456, 0.5196], ["O", 0.9609, 0.2867, 0.6494], ["Zn", 0.1671, 0.2132, 0.5086], ["Zn", 0.5529, 0.387, 0.613], ["O", 0.9466, 0.7432, 0.8658], ["Zn", 0.0881, 0.853, 0.7604], ["O", 0.7949, 0.9618, 0.9605], ["O", 0.5651, 0.746, 0.8723], ["O", 0.8554, 0.5412, 0.6387], ["O", 0.3016, 0.8238, 0.8657], ["Zn", 0.6857, 0.2461, 0.7514], ["Zn", 0.3756, 0.3753, 0.5067], ["Zn", 0.8231, 0.4127, 0.919], ["O", 0.5538, 0.7498, 0.5168], ["O", 0.5282, 0.2369, 0.5354], ["Ta", 0.3674, 0.1472, 0.5734], ["Zn", 0.2256, 0.446, 0.5796], ["O", 0.033, 0.2074, 0.8498], ["Zn", 0.7511, 0.4689, 0.6821], ["Zn", 0.1922, 0.9253, 0.5255], ["O", 0.1298, 0.6191, 0.9863], ["O", 0.3918, 0.7568, 0.6384], ["O", 0.5983, 0.4942, 0.5675], ["O", 0.9824, 0.4993, 0.8125], ["O", 0.1774, 0.9022, 0.6739], ["O", 0.9063, 0.8232, 0.6378], ["O", 0.2313, 0.763, 0.7842], ["O", 0.454, 0.8252, 0.7807], ["Ta", 0.029, 0.2431, 0.7042], ["O", 0.7648, 0.9363, 0.8747], ["O", 0.4543, 0.0214, 0.8192], ["O", 0.8167, 0.7597, 0.4733], ["Zn", 0.6919, 0.7251, 0.7418], ["O", 0.8764, 0.3755, 0.4324], ["Zn", 0.2224, 0.6846, 0.5423], ["O", 0.8467, 0.6687, 0.5586], ["Zn", 0.8948, 0.4881, 0.7594], ["Zn", 0.6361, 0.1757, 0.915], ["Zn", 0.8642, 0.8718, 0.8278], ["O", 0.5052, 0.4689, 0.4785], ["Zn", 0.9864, 0.7754, 0.5848], ["O", 0.8921, 0.1031, 0.5992], ["Zn", 0.4884, 0.5974, 0.5336], ["Zn", 0.2977, 0.3122, 0.6562], ["O", 0.5422, 0.6942, 0.9599], ["O", 0.178, 0.8013, 0.4713], ["O", 0.6869, 0.0663, 0.7498], ["Zn", 0.182, 0.497, 0.7009], ["Zn", 0.5502, 0.6913, 0.658], ["O", 0.524, 0.0071, 0.4693], ["O", 0.2751, 0.2967, 0.5514], ["Ta", 0.3155, 0.9083, 0.814], ["O", 0.4623, 0.5391, 0.8962], ["Zn", 0.9406, 0.3134, 0.8154], ["Zn", 0.5823, 0.9134, 0.8831], ["O", 0.1826, 0.4419, 0.6377], ["O", 0.7479, 0.0499, 0.532], ["O", 0.5256, 0.3289, 0.7557], ["Zn", 0.94, 0.1475, 0.9007], ["Zn", 0.8445, 0.9729, 0.7494], ["Ta", 0.9213, 0.0669, 0.5419], ["O", 0.2692, 0.0806, 0.6137], ["Zn", 0.4682, 0.8401, 0.5871], ["O", 0.5244, 0.303, 0.8487], ["O", 0.125, 0.1332, 0.4391], ["O", 0.4239, 0.271, 0.6178], ["Zn", 0.1443, 0.3365, 0.9198], ["Zn", 0.5819, 0.0045, 0.7005], ["Zn", 0.6478, 0.3812, 0.516], ["Zn", 0.9922, 0.805, 0.4817], ["O", 0.9508, 0.8441, 0.7242], ["O", 0.633, 0.7662, 0.6024], ["Ta", 0.9497, 0.5431, 0.5245], ["Zn", 0.4016, 0.3913, 0.9177], ["O", 0.1849, 0.1938, 0.6907], ["Zn", 0.1722, 0.9421, 0.9008], ["Zn", 0.7113, 0.7578, 0.5367], ["Zn", 0.4957, 0.4563, 0.7125], ["Ta", 0.1205, 0.118, 0.8053], ["O", 0.1563, 0.722, 0.6041], ["O", 0.0288, 0.9328, 0.5523], ["O", 0.3769, 0.5585, 0.8058], ["O", 0.3098, 0.6552, 0.7085], ["O", 0.0413, 0.4612, 0.5644], ["Zn", 0.2922, 0.0441, 0.6723], ["Zn", 0.4668, 0.4101, 0.8065], ["Zn", 0.3879, 0.1847, 0.8437], ["O", 0.9995, 0.2031, 0.5234], ["Zn", 0.6929, 0.3569, 0.845], ["O", 0.1796, 0.5941, 0.8667], ["Zn", 0.739, 0.5663, 0.594], ["O", 0.2802, 0.0765, 0.525], ["Zn", 0.9189, 0.6871, 0.6828], ["O", 0.4261, 0.0851, 0.707], ["O", 0.3765, 0.8725, 0.4371], ["Zn", 0.0038, 0.4507, 0.6262], ["O", 0.7019, 0.0428, 0.6534], ["O", 0.7201, 0.5097, 0.8753], ["O", 0.2187, 0.0331, 0.8492], ["O", 0.3317, 0.8269, 0.5448], ["O", 0.2591, 0.4365, 0.9555], ["O", 0.0218, 0.5259, 0.4693], ["O", 0.6369, 0.6259, 0.4391], ["O", 0.2655, 0.2177, 0.794], ["O", 0.9902, 0.786, 0.9556], ["Zn", 0.3716, 0.226, 0.7416], ["Ta", 0.2233, 0.7432, 0.6569], ["Zn", 0.9957, 0.9379, 0.673], ["O", 0.5805, 0.5079, 0.6612], ["O", 0.6413, 0.1263, 0.9863], ["O", 0.7835, 0.2475, 0.8955], ["O", 0.7387, 0.8446, 0.7846], ["O", 0.3822, 0.8599, 0.9862], ["Ta", 0.8044, 0.1841, 0.6469], ["O", 0.9926, 0.4582, 0.9036], ["O", 0.0178, 0.2054, 0.7642], ["O", 0.9664, 0.9856, 0.4742], ["Ta", 0.017, 0.5817, 0.8631], ["O", 0.9258, 0.0944, 0.6934], ["O", 0.0252, 0.4123, 0.7209], ["Ta", 0.62, 0.6238, 0.9093], ["O", 0.809, 0.596, 0.7232], ["O", 0.3281, 0.3909, 0.7106], ["Zn", 0.4425, 0.877, 0.5008], ["O", 0.7637, 0.7241, 0.9234], ["O", 0.4971, 0.0212, 0.5779], ["O", 0.2944, 0.2595, 0.8942], ["O", 0.0278, 0.2289, 0.9506], ["Ta", 0.8681, 0.8606, 0.9182], ["O", 0.5396, 0.6178, 0.742], ["O", 0.8689, 0.3721, 0.9859], ["O", 0.7569, 0.2915, 0.6946], ["O", 0.701, 0.2577, 0.4687], ["O", 0.6322, 0.8231, 0.6923], ["Zn", 0.3505, 0.6468, 0.8667], ["O", 0.4908, 0.2676, 0.9531]]}, "definitions": "The barrier for holes is the channel's valence edge less the insulator's, and that for electrons is the insulator's conduction edge less the channel's. By our own rule, the glass's valence edge passes over one filled level for every 20 anions, which in oxides usually puts it 0.2 to 0.7 eV under the highest, and with nitrogen can put it further. Its conduction edge passes over up to as many empty levels that are spread over fewer than ten atoms.", "run_times": ["r²SCAN and HSE06 on the channel's crystal in our DFT code (8 atoms): 26 s on 16 vCPUs (Intel Xeon).", "melt, quench and vibrations of the glass with PET-MAD, 6 runs (115 atoms): 2,824 to 3,117 s each on 4 vCPUs (AMD EPYC).", "r²SCAN relaxation of the glass in our DFT code, 6 runs (115 atoms): 147 to 1,244 s each on 16 vCPUs (AMD EPYC, Intel Xeon).", "levels of the glass in our DFT code, once with HSE06 and twice with dielectric-dependent PBE0, 6 runs (115 atoms): 307 to 850 s each on 16 vCPUs (AMD EPYC, Intel Xeon).", "melt and quench of the insulator on the channel with PET-MAD, 10 runs (242 atoms): 612 to 1,762 s each on 16 vCPUs (AMD EPYC, Intel Xeon).", "r²SCAN relaxation of the stack in our DFT code, 10 runs (242 atoms): 184 to 852 s each on 16 vCPUs (AMD EPYC, Intel Xeon)."]}